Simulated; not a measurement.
{"formula": "Sr2MnMoO6", "space_group": "I4/m", "property": "a calculation that gave no result", "of": {"calculation": "spin-polarised G₀W₀", "settings": {"start": "HSE06"}}, "method": {"name": "spin-polarised G₀W₀, for the crystal as relaxed in r²SCAN+U (U = 1.7 eV on Mn and 2.7 eV on Mo)", "program": "VASP 6.6.1"}, "notes": ["The remaining notes are on the crystal's structure and ground state.", "The gap in r²SCAN+U may be too narrow, but a U on Mo or W can also open a gap in a crystal that is really a metal.", "r²SCAN+U can choose the wrong magnetic order, or give one to a crystal that really has none."], "caution": "The crystal's structure or ground state is in some doubt; see the notes after the results.", "structure": {"cell": {"a": 5.489, "c": 8.206}, "sites": [["Sr", "4d", 0, 0.5, 0.25], ["Mn", "2a", 0, 0, 0], ["Mo", "2b", 0, 0, 0.5], ["O", "4e", 0, 0, 0.2695], ["O", "8h", 0.2008, 0.2904, 0]], "relaxed_in": "r²SCAN+U (U = 1.7 eV on Mn and 2.7 eV on Mo)", "starting_structure": "a calculated one from the Materials Project"}, "ground_state": {"method": "r²SCAN+U", "program": "our DFT code", "energy_above_hull_meV_per_atom": 21, "magnetic_order": "antiferromagnetic"}, "notes_on_the_results": {"notes": ["In VASP the d electrons didn't stay in the orbitals that they fill in the ground state.", "The remaining notes are on the crystal's structure and ground state.", "Started from a learned potential's guess instead, DFT relaxes the crystal into another form, with space group I4/m and 12.82 Å³ per atom, which is 17 meV per atom lower.", "The crystal lies 21 meV per atom above another structure of this formula, a measured one (COD 1532956) in space group P2_1/c."]}, "run_times": {"this_calculation": ["VASP, G₀W₀@HSE06 quasiparticle energies with ground states in r²SCAN+U and HSE06, 2 runs (20 atoms, 640 bands, 100 eV screening cutoff, spin-polarised): 15 min (2 k-points) and 37 min (4 k-points) on 16 vCPUs (AMD EPYC).", "VASP, G₀W₀@r²SCAN+U quasiparticle energies with their ground state, 3 runs (100 eV screening cutoff, spin-polarised): from 3.8 min (10 atoms, 4 k-points, 320 bands) to 6.8 min (20 atoms, 2 k-points, 640 bands) on 16 vCPUs, summing to 15 min.", "Together these used 18 vCPU-hours."]}}